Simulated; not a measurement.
{"formula": "Mg8RuAg2", "space_group": "C2/m", "property": "orbital make-up of the electronic states", "method": {"name": "r²SCAN, with Löwdin's projections of the states", "program": "our DFT code", "known_error": "In our tests on 61 crystals, our DFT code and VASP agreed within 0.05 eV on a centre and 1 point on a share nine times in ten, but another choice of orbitals often changes a share by 10 to 60% of itself, and typically moves a centre by 0.1 eV, or by 0.3 for an early metal's d and 0.7 for a metal's p."}, "notes": ["Our DFT code projects the states on free atoms' orbitals, made orthogonal by Löwdin's method, and our own script averages over energy, so counts and shares are approximate.", "A shell's centre is the mean energy of the middle 80% of its filled states, over all its element's atoms, and its marks are the means around their 10% and 90% points. Its count includes its share of the bonds, so a formally empty shell has one too.", "Energies are from the Fermi level, and states are counted down to −12 eV. A shell may have gaps between its marks, so its centre is a mean and needn't be a level. Weight in a distant band can pull a mark far out, and the centre too.", "Densities of states are of both spins, and are converged to about 5%, except beside narrow peaks and in dips. Those at the Fermi level are averaged over about 0.1 eV, so beside a steep edge they take in its tail."], "caution": "Some of these results are doubtful; see the notes after them.", "structure": {"cell": {"a": 14.895, "b": 4.587, "c": 6.806, "beta": 113.8}, "sites": [["Mg", "4i", 0.1109, 0, 0.4259], ["Mg", "4i", 0.1604, 0, 0.9132], ["Mg", "4i", 0.3311, 0, 0.7803], ["Mg", "4i", 0.4774, 0, 0.2238], ["Ru", "2a", 0, 0, 0], ["Ag", "4i", 0.3063, 0, 0.3306]], "relaxed_in": "r²SCAN", "starting_structure": "a calculated one from the Alexandria database"}, "values": {"filled_shells": {"Ru 4d": {"electrons_per_atom": 8.3, "centre_eV": -1.51, "lower_mark_eV": -2.6, "upper_mark_eV": -0.6}, "Ag 4d": {"electrons_per_atom": 9.9, "centre_eV": -5.46, "lower_mark_eV": -5.8, "upper_mark_eV": -5.0}}, "states_at_the_fermi_level_per_eV_per_atom": 0.39, "mean_states_per_eV_per_atom_in_ranges_from_the_fermi_level": {"−1.5 to 0 eV": 0.56, "−0.3 to 0 eV": 0.38, "0 to 0.3 eV": 0.39, "0 to 1.5 eV": 0.33}, "shares_at_the_fermi_level_percent": {"Ru 4d": 23, "Ag 4d": 1, "the rest": 76}, "states_at_the_fermi_level_per_eV_per_atom_of_its_element": {"Ru 4d": 0.97, "Ag 4d": 0.022}}, "ground_state": {"method": "r²SCAN", "program": "our DFT code", "energy_above_hull_meV_per_atom": 63, "magnetic_order": "none"}, "notes_on_the_results": {"notes": ["Within 1.5 eV of the Fermi level the density of states, per eV and atom and averaged over about 0.1 eV, is highest (0.91) at −1.45 eV. It stays above half of that from −2.53 to −0.53 eV, which reaches beyond those 1.5 eV. Within 1.5 eV of the Fermi level it is lowest (0.26) at the upper end of that range.", "The rest of the states lies in shells that aren't named, such as most elements' outer s, or in no orbital, as between the atoms. At the Fermi level it is so large that the named shells are a poor description. Most metals' empty p shells aren't projected on, so their neighbours' counts and shares take in part of that weight."]}, "run_times": {"this_property": ["Our DFT code, r²SCAN single point with density of states (11 atoms, 384 k-points, 2,475-point k-mesh for the density of states): 98 s on 16 vCPUs (Intel Xeon)."]}}